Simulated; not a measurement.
{"formula": "FeCo3", "space_group": "P2_1/m", "property": "relaxed structure and formation energy", "method": {"name": "r²SCAN", "program": "our DFT code", "known_error": "On magnetic metals in our tests, it missed measured formation enthalpies by 0.08 eV per atom and volumes by 2% on average. Its competing phases and elements may have used any of our builds. Put on one zero, their energies agreed within 0.13 meV per atom in nine of ten, but about one magnetic run in fifty ended in another state."}, "notes": ["A learned potential took the relaxation's first steps, and DFT finished it. No distortion of lower symmetry was looked for, except any that an order of spins or orbitals brings, so the crystal may be unstable against one.", "The hull is built from a list of measured and predicted phases of these elements, in the same method. Most of those were relaxed by a learned potential and then loosely by DFT, which in a few left the potential's cell as it was.", "In our tests the cohesive energies of 22 transition metals missed by 0.4 eV per atom on average, and a compound carries its elements' errors in proportion.", "The states at the Fermi level are averaged over about 0.1 eV.", "A label such as Co1 counts that element's sites, in the structure's order.", "The formation energy is relative to ferromagnetic bcc Fe and ferromagnetic fcc Co (lower in r²SCAN than its usual form).", "r²SCAN puts the magnetic metals Cr, Fe and Co too low in energy beside many of their compounds, so one that has been made can seem unstable, most of all where that element is among its competing phases. In our tests, the formation energies of CoSb, Co₂P, Zr₂Co, HfCo₂, FeGe, FeSi and Cr₃Si lay about 0.1 to 0.2 eV per atom above measured ones, but those of Pt's alloys with Cr or Fe (CrPt₃, FePt, FePt₃ and Fe₃Pt) lay about as far below.", "r²SCAN can give a metal moments that are too large, or that the real one lacks, and can choose the wrong order."], "structure": {"cell": {"a": 4.673, "b": 3.982, "c": 4.884, "beta": 100.17}, "sites": [["Fe", "2e", 0.1295, 0.25, 0.4352], ["Co", "2e", 0.1264, 0.25, 0.9371], ["Co", "2e", 0.6243, 0.25, 0.6888], ["Co", "2e", 0.6293, 0.25, 0.1847]], "relaxed_in": "r²SCAN", "before_relaxation": {"source": "a calculated one from the Alexandria database", "space_group": "P2_1/m", "cell": {"a": 4.691, "b": 3.984, "c": 4.901, "beta": 100.57}, "sites": [["Fe", "2e", 0.1277, 0.25, 0.438], ["Co", "2e", 0.1266, 0.25, 0.9408], ["Co", "2e", 0.6239, 0.25, 0.6832], ["Co", "2e", 0.6285, 0.25, 0.1798]]}}, "values": {"formation_energy_eV_per_atom": -0.074, "energy_above_hull_meV_per_atom": 36, "cohesive_energy_eV_per_atom": 4.79, "band_gap_eV": 0.0, "states_at_fermi_level_per_eV_per_atom": 0.76, "unenhanced_sommerfeld_coefficient_mJ_per_K2_per_mol_of_atoms": 1.8, "density_g_per_cm3": 8.64, "volume_Å3_per_atom": 11.18, "magnetic_order": "ferromagnetic", "kind_of_order_is_decided_in_this_method": true, "net_moment_μB_per_formula_unit": 8.59, "dimensions_of_bonding": 3, "is_polar": false, "nearest_neighbours_Å": {"Co–Co": 2.42, "Fe–Co": 2.42}, "neighbours": {"Fe": "12 Co (6 at 2.42 to 2.45 and 6 at 2.82 to 2.85 Å) and 2 Fe at 2.47 Å", "Co1": "10 Co (6 at 2.42 to 2.45 and 4 at 2.80 to 2.81 Å) and 4 Fe (1 at 2.43, 1 at 2.45 and 2 at 2.82 Å)", "Co2": "10 Co (5 at 2.42 to 2.47 and 5 at 2.81 to 2.82 Å) and 4 Fe (1 at 2.42, 2 at 2.43 and 1 at 2.85 Å)", "Co3": "10 Co (7 at 2.42 to 2.47 and 3 at 2.80 to 2.81 Å) and 4 Fe (1 at 2.44 and 3 at 2.82 Å)"}, "lowest_mixture_of_other_formulas": [{"formula": "Fe3Co4", "space_group": "I4/mmm", "share_of_atoms": 0.583, "formation_energy_eV_per_atom": -0.189, "structure_is_from": "Alexandria"}, {"formula": "Co", "share_of_atoms": 0.417}], "energy_above_that_mixture_meV_per_atom": 36}, "repeats": [{"of": "relaxation and ground state", "report": ["VASP relaxed FeCo₃ again in r²SCAN, from our DFT code's structure but with its own starting spins, with VASP's own PAW files and energies of the elements. Our DFT code's values are in brackets.", "It has space group P2_1/m, with a = 4.665 Å (4.673 Å), b = 3.981 Å (3.982 Å), c = 4.882 Å (4.884 Å), β = 100.12° (100.17°), and no atom shifted by more than 0.001 Å within the cell.", "Formation energy: −0.077 eV per atom (−0.074).", "Volume: 11.16 Å³ per atom (11.18).", "Gap: 0.00 eV (0.00).", "Net moment: 8.60 μB per formula unit (8.59).", "Largest site moment: 2.92 μB (2.92).", "Magnetism: ferromagnetic, with a net moment of 8.60 μB per formula unit (μ₀M = 2.245 T). The moments within atomic spheres, whose radii are about 0.4 of each atom's shortest bond and so grow with it, are Fe 2.92, Co1 2.05, Co2 2.03, Co3 2.06 μB.", "This is the lowest state found from 42 collinear starts. On the structure relaxed from parallel spins, rougher runs with fewer k-points give the states these energies in meV per Fe or Co atom, by the share of pairs that are opposed: parallel, 0; all of Co2–Co3 at 2.42 Å, none of Co1–Co3 at 2.42 Å, none of Co2–Fe at 2.42 Å, none of Co3–Fe at 2.43 Å and all of Co1–Co3 at 2.44 Å, +191; none of Co2–Co3 at 2.42 Å, none of Co1–Co3 at 2.42 Å, 1/3 of Co2–Fe at 2.42 Å, none of Co3–Fe at 2.43 Å and all of Co1–Co3 at 2.44 Å, +195; Co opposed to Fe (none of Co2–Co3 at 2.42 Å, none of Co1–Co3 at 2.42 Å, all of Co2–Fe at 2.42 Å, all of Co3–Fe at 2.43 Å and none of Co1–Co3 at 2.44 Å) (2.3 μB on Fe), +348. With each relaxed and with the full k-points, the best other state lies 168 meV per Fe or Co atom higher. The list leaves out further states, from +206 up."], "run_times": {"this_calculation": ["The learned potential PET-OMat, finite-difference Hessian to precondition DFT's relaxation, 5 runs: from 8 s to 14 s (both of those: 8 atoms) on 4 vCPUs, summing to 53 s."]}}], "notes_on_the_results": {"notes": ["Another structure of this formula, one from the Materials Project in space group Pm-3m, lies 61 meV per atom above the crystal."]}, "run_times": {"relaxation_and_ground_state": ["The learned potential PET-OMat, first guess at the structure, which DFT may not use (8 atoms): 11 s on 4 vCPUs (AMD EPYC).", "Our DFT code, r²SCAN single point, 21 runs (8 atoms): from 11 s (96 k-points, spin-polarised) to 56 s (336 k-points, spin-polarised, light settings) on 4 vCPUs (AMD EPYC), summing to 9.9 min.", "Our DFT code, r²SCAN single point, 28 runs (spin-polarised): from 7 s (16 atoms, 180 k-points, light settings) to 26 s (16 atoms, 504 k-points) on 16 vCPUs (AMD EPYC), summing to 5.6 min.", "Our DFT code, r²SCAN relaxation, 4 runs (spin-polarised): from 17 s (8 atoms, 420 k-points, 6 steps) to 34 s (8 atoms, 960 k-points, 5 steps) on 16 vCPUs (AMD EPYC), summing to 1.9 min.", "Our DFT code, r²SCAN single point with band energies, 2 runs (8 atoms, 960 k-points, bands at 332 k-points, spin-polarised): 29 to 34 s each on 16 vCPUs (AMD EPYC).", "Together these used 2.9 vCPU-hours."]}}